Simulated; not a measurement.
{"formula": "Ca2CoScO6", "space_group": "P2_1/c", "property": "band gap and magnetic moments under pressure", "method": {"name": "r²SCAN+U (U = 2.3 eV on Co), from cells of slightly less and more volume with the shape and atoms relaxed, at 0 K", "program": "dft", "known_error": "In our tests of r²SCAN on nine mostly stiff crystals without moments, the gap's dE/d ln V was on average 1.0 eV from the measured one and its dE/dP 7 meV per GPa, though a soft crystal's error per GPa can be many times that, and those tests say nothing of a magnet's slopes."}, "notes": ["The remaining notes are on the crystal's structure and ground state.", "In our tests on oxides, the gap in r²SCAN with a U missed measured ones by 0.5 eV on average, and was about as often too wide as too narrow.", "r²SCAN+U can choose the wrong magnetic order, or give one to a crystal that really has none."], "caution": "Some of these results are doubtful; see the notes after them.", "values": {"gap_slope_with_pressure_meV_per_GPa": 1.8, "gap_slope_with_log_volume_eV": -0.29, "least_direct_gap_slope_with_log_volume_eV": -0.29, "log_moment_slope_with_log_volume": 0.92, "hydrostatic_bulk_modulus_GPa": 166}, "structure": {"cell": {"a": 5.34, "b": 5.452, "c": 9.305, "beta": 124.66}, "sites": [["Ca", "4e", 0.2393, 0.0473, 0.75], ["Co", "2a", 0, 0, 0], ["Sc", "2d", 0.5, 0, 0.5], ["O", "4e", 0.1482, 0.222, 0.4586], ["O", "4e", 0.2379, 0.6946, 0.4601], ["O", "4e", 0.3148, 0.0207, 0.2371]], "relaxed_in": "r²SCAN+U (U = 2.3 eV on Co)", "starting_structure": "a calculated one from the Alexandria database"}, "ground_state": {"method": "r²SCAN+U", "program": "dft", "energy_above_hull_meV_per_atom": 99, "band_gap_eV": 0.79, "magnetic_order": "antiferromagnetic"}, "notes_on_the_results": {"notes": ["With 2% less and more volume (steps of 0.02 in ln V), and the shape and atoms relaxed, in the same magnetic order, the pressure changes by +3.47 and −3.17 GPa, which is a bulk modulus of 166 GPa. Each 1% of volume changes a by 0.32%, b by 0.35% and c by 0.31%, and the angles too.", "The r²SCAN+U gap changes by +4 meV when squeezed and by −7 meV when stretched, so dE/d ln V is −0.29 eV and dE/dP is 1.8 meV per GPa.", "The gap stays direct, so the least direct gap has nearly the same slope.", "The integral of the spin density's size, which is 0.24 μB per atom, changes by −1.75% when squeezed and by +1.95% when stretched, so d ln m/d ln V is 0.92.", "Its elastic constants didn't settle whether the structure is mechanically stable, and these results are for it with its symmetry kept.", "A slope of under 1 eV in the volume is within the method's error, so even its sign is unsure."]}, "run_times": {"this_property": ["r²SCAN+U relaxation in a fixed cell, 11 runs (40 atoms, 96 k-points, spin-polarised): from 3.1 min (2 steps) to 25 min (14 steps) on 16 vCPUs (AMD EPYC), summing to 67 min.", "r²SCAN+U single point with band energies, 3 runs (40 atoms, 96 k-points, bands at 44 k-points, spin-polarised): 74 s to 1.7 min each on 16 vCPUs, summing to 4.2 min.", "Together these used 19 vCPU-hours."]}}